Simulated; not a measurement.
{"formula": "PbMgHg2F8", "space_group": "P2/m", "property": "refractive index and optical absorption", "method": {"name": "r²SCAN by independent particles, moved to HSE06's gap, without excitons, local fields, phonons or spin–orbit coupling", "program": "dft", "known_error": "In our tests on 54 crystals with direct gaps over 1.2 eV, it missed the refractive index measured below the gap by 3% on average, while Abbe numbers were about a quarter too high, and absorption near the edge was often only half the measured."}, "notes": ["If p, d or f levels of Pb and Hg form a band edge, spin–orbit coupling mixes them, which can brighten a weak or forbidden transition, though not one that parity forbids, and can shrink the spread between polarisations.", "The onsets share the error of HSE06's gap. In our tests on 150 semiconductors to which it gave 1 to 4 eV, HSE06 missed the measured gap by 0.3 eV on average, and was up to about 1 eV too narrow in ionic ones.", "In our tests on five halides of Tl or Pb, HSE06's gap with the coupling was 0.4 to 1.0 eV narrower than the measured one.", "Coordinates of k are in the reciprocal axes of the conventional cell.", "The remaining notes are on the crystal's structure and ground state.", "Without spin–orbit coupling, the gap in r²SCAN of a halide of Tl or Pb is typically about 10% too narrow."], "caution": "Some of these results are doubtful; see the notes after them.", "structure": {"cell": {"a": 4.406, "b": 7.377, "c": 5.352, "beta": 88.6}, "sites": [["Pb", "1a", 0, 0, 0], ["Mg", "1b", 0, 0.5, 0], ["Hg", "2l", 0.5, 0.2663, 0.5], ["F", "2m", 0.4717, 0, 0.7454], ["F", "2n", 0.3688, 0.5, 0.7725], ["F", "4o", 0.1075, 0.2884, 0.2293]], "relaxed_in": "r²SCAN", "starting_structure": "a calculated one from the Alexandria database"}, "values": {"refractive_index_at_long_wavelengths": 1.71, "electronic_permittivity": 2.92, "refractive_index_at_589_nm": 1.74, "refractive_index_at_589_nm_by_polarisation": {"at 30° from a": 1.71, "along b": 1.75, "at 29° from c": 1.76}, "birefringence_at_long_wavelengths": 0.043, "birefringence_at_589_nm": 0.048, "abbe_number": 31, "onset_of_direct_absorption_at_1_per_μm_eV": 4.58, "onset_above_band_gap_eV": 0.76, "onset_of_direct_absorption_at_10_per_μm_eV": 4.7, "direct_absorption_at_589_nm_per_μm": 0, "efficiency_of_an_ideal_solar_cell_0.5_μm_thick_by_direct_absorption_percent": 0.0}, "ground_state": {"method": "r²SCAN", "program": "dft", "energy_above_hull_meV_per_atom": 65, "magnetic_order": "none"}, "notes_on_the_results": {"notes": ["Every transition is moved up by 1.09 eV, which makes the least direct gap 4.58 eV, as in HSE06. The band gap in HSE06 is 3.82 eV, and without phonons nothing is absorbed between the two.", "The transition across r²SCAN's least direct gap, at a point near k = (0.06, 0, −0.49), is weak: its Kane energy 2|p|²/m is 0.42 eV, as a mean over polarisations. The first transition at that point whose mean Kane energy is 1 eV or more lies 1.55 eV higher.", "Some polarisation reaches 1 per μm at 4.58 eV, and at 4.69 eV all of them do, a spread of 0.12 eV. The first polarisation lies perpendicular to the ab plane and the last along b, 90° apart.", "Up to 12 eV, the mean ε₂, smoothed by 0.1 eV, has peaks of 2.1 at 4.9 eV, 1.6 at 6.3 eV and 2.7 at 8.6 eV.", "Spin–orbit coupling, which is left out, narrows the least direct gap by 0.07 eV, and may move the onsets by as much."]}, "run_times": {"this_property": ["HSE06 single point with band energies (12 atoms, 60 k-points, bands at 9 k-points): 34 s on 16 vCPUs (Intel Xeon).", "r²SCAN single point with independent-particle optics (12 atoms, 96 k-points, 48-point k-mesh for the optics, 98 bands, k·p interpolation between the k-points): 64 s on 4 vCPUs (Intel Xeon).", "r²SCAN single point with independent-particle optics (12 atoms, 96 k-points, 1 k-point for the optics, 20 empty bands): 23 s on 4 vCPUs (Intel Xeon).", "Together these used 15 vCPU-minutes."]}}